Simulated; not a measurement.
{"formula": "Mg2FeF6", "space_group": "P4_2/mnm", "property": "band gap", "method": {"name": "HSE06, without phonons or spin–orbit coupling", "program": "dft", "known_error": "In our tests on 44 magnetic insulators of 3d metals, HSE06 missed the measured gap, mostly an edge of absorption, by 0.7 eV on average, and was usually too wide."}, "notes": ["The least direct gap is taken within one spin.", "HSE06's band edges were sought on its k-mesh, at points where the ground state's bands lie at or near their edges, and where its own levels pointed to a narrower gap. So a place that symmetry doesn't fix is usually taken from those bands, and is only rough.", "Excitations within a partly filled d shell can absorb light far below this gap.", "Coordinates of k are in the reciprocal axes of the conventional cell.", "The remaining notes are on the crystal's structure and ground state.", "r²SCAN+U can choose the wrong magnetic order, or give one to a crystal that really has none."], "caution": "The crystal's structure or ground state is in some doubt; see the notes after the results.", "values": {"band_gap_eV": 4.34, "gap_type": "between opposite spins", "valence_top_at": "near k = (0.17, 0.17, 0)", "conduction_bottom_at": "Γ", "least_direct_gap_eV": 4.41, "least_direct_gap_at": "near k = (0.26, 0.26, 0)", "sizes_of_the_largest_moments_within_atomic_spheres_μB": {"Fe": 3.48}}, "structure": {"cell": {"a": 4.662, "c": 9.37}, "sites": [["Mg", "4e", 0, 0, 0.3323], ["Fe", "2a", 0, 0, 0], ["F", "4f", 0.3075, 0.3075, 0], ["F", "8j", 0.2988, 0.2988, 0.326]], "relaxed_in": "r²SCAN+U (U = 2.5 eV on Fe)", "starting_structure": "a calculated one from the Alexandria database"}, "ground_state": {"method": "r²SCAN+U", "program": "dft", "energy_above_hull_meV_per_atom": 6, "band_gap_eV": 3.62, "magnetic_order": "ferromagnetic", "kind_of_order_is_decided_in_this_method": false}, "notes_on_the_results": {"notes": ["The valence top is in the minority spin, and the conduction bottom in the other.", "The remaining notes are on the crystal's structure and ground state.", "The magnetic order is undecided, since the lowest states are too close to rank with confidence."]}, "run_times": {"this_property": ["HSE06 single point with band energies (18 atoms, 32 k-points, bands at 3 k-points, spin-polarised): 35 s on 16 vCPUs (Intel Xeon)."]}}